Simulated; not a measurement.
{"formula": "LaCeCu2Bi2Sb2", "space_group": "P4mm", "property": "Mössbauer parameters", "of": {"nucleus": "121Sb"}, "method": {"name": "r²SCAN+rVV10", "program": "dft", "known_error": "These runs use the DFT code's usual PAW data, as the ground state did."}, "notes": ["The parameters are for atoms at rest. Velocities are for the γ ray of 37.13 keV. The coupling is eQVzz, for the ground level's tabulated quadrupole moment Q of −543 mb (Stone, IAEA, INDC(NDS)-0833, 2021). A site's number counts its element's sites in the structure's order.", "The hyperfine field rests on the calculated magnetic order, leaves out its orbital and dipolar parts, and isn't given as a value. At Sb in Pd₂MnSb it was 15% too large (Phys. Rev. C 13, OSTI 7362589).", "Spin–orbit coupling is left out, which can move the gradients at and beside Ce, Bi and Sb. In our tests it moved some heavy elements' by next to nothing, and Bi's in Bi₂Se₃ by over half.", "The gradients are those of the magnetic state, whose order, uneven filling of the orbitals or slight distortion can give a site a gradient or an asymmetry that the structure's symmetry forbids.", "The remaining notes are on the crystal's structure and ground state.", "r²SCAN leaves the 4f electron of trivalent Ce at the Fermi level, which can make an insulator a metal. A partly filled 4f shell has several states in r²SCAN, and a calculation can end in one that is up to 0.1 eV per atom above the lowest.", "r²SCAN+rVV10 can give a metal moments that are too large, or that the real one lacks, and can choose the wrong order."], "caution": "Some of these results are doubtful; see the notes after them.", "structure": {"cell": {"a": 4.478, "c": 10.058}, "sites": [["La", "1a", 0, 0, 0], ["Ce", "1b", 0.5, 0.5, 0.472], ["Cu", "2c", 0.5, 0, 0.2404], ["Bi", "2c", 0.5, 0, 0.7335], ["Sb", "1a", 0, 0, 0.3848], ["Sb", "1b", 0.5, 0.5, 0.0971]], "relaxed_in": "r²SCAN+rVV10", "starting_structure": "a calculated one from the Open Quantum Materials Database"}, "values": {"sites": {"Sb1": {"isomer_shift_mm_per_s": 1.2, "quadrupole_coupling_mm_per_s": -2.83, "Vzz_1e21_V_per_m2": 6.46, "asymmetry": 0, "Vzz_axis": "along c", "contact_hyperfine_field_T": null}, "Sb2": {"isomer_shift_mm_per_s": 1.31, "quadrupole_coupling_mm_per_s": -1.92, "Vzz_1e21_V_per_m2": 4.38, "asymmetry": 0, "Vzz_axis": "along c", "contact_hyperfine_field_T": null}}, "mean_isomer_shift_mm_per_s": 1.26}, "ground_state": {"method": "r²SCAN+rVV10", "program": "dft", "energy_above_hull_meV_per_atom": 0, "magnetic_order": "antiferromagnetic", "kind_of_order_is_decided_in_this_method": null}, "notes_on_the_results": {"notes": ["At Sb1, a coarser mesh of k-points changes the quadrupole coupling by 0.16 mm/s.", "At Sb1 the calculation gives a contact hyperfine field of zero.", "At Sb2, a coarser mesh of k-points changes the quadrupole coupling by 0.12 mm/s.", "At Sb2 the calculation gives a contact hyperfine field of size 0.7 T.", "The isomer shift is against InSb, from the density at the nucleus by a straight line that is fitted to the measured shifts of 16 sites. How well it ranks similar crystals hasn't been tested.", "The remaining notes are on the crystal's structure and ground state.", "The magnetic order is undecided, since the states that were compared may fill their orbitals differently.", "We don't give a verdict on whether the magnetic order is decided, which is in doubt."]}, "run_times": {"this_property": ["r²SCAN+rVV10 single point with electric field gradients (16 atoms, 490 k-points, spin-polarised): 5.4 min on 16 vCPUs (Intel Xeon).", "r²SCAN+rVV10 single point with electric field gradients on a coarser k-mesh as a check (16 atoms, 216 k-points, spin-polarised): 8.7 min on 4 vCPUs (Intel Xeon).", "Together these used 2.0 vCPU-hours."]}}